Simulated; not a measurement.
{"formula": "Rb2HI", "space_group": "R-3m", "property": "effective masses", "method": {"name": "r²SCAN+rVV10 without spin–orbit coupling or phonons, as the bare bands' conductivity masses, averaged over each edge's carriers at 300 K", "program": "The DFT code and BoltzTraP2 26.3.1", "known_error": "We have no test on bands as narrow as its holes', whose masses depend strongly on the functional, and whose real carriers often hop as small polarons, while in our tests the electrons' masses of 12 semiconductors were 8% off HSE06's."}, "notes": ["A carrier's mass is the harmonic mean over directions.", "The distance to the next band is the least at one k-point, among the states within 0.1 eV of the edge.", "Coordinates of k are in the reciprocal axes of the conventional cell.", "The remaining notes are on the crystal's structure and ground state.", "The gap in r²SCAN+rVV10 is typically 20 to 30% too narrow, by our tests."], "values": {"electron_mass_mₑ": 0.5, "electron_masses_by_direction_mₑ": {"in the ab plane": 0.61, "along c": 0.36}, "electron_density_of_states_mass_mₑ": 0.51, "effective_density_of_conduction_states_at_300_K_per_cm3": 9.1e+18, "conduction_bottom_at": "zone-boundary point k = (0, 0, 1.5)", "distance_to_the_next_conduction_band_eV": 1.45, "hole_mass_mₑ": 8.1, "hole_masses_by_direction_mₑ": {"in the ab plane": 5.9, "along c": 32}, "hole_density_of_states_mass_mₑ": 19, "effective_density_of_valence_states_at_300_K_per_cm3": 2.1e+21, "valence_top_at": "near k = (0.33, 0.33, 0.5)", "distance_to_the_next_valence_band_eV": 0.73}, "structure": {"cell": {"a": 4.689, "c": 23.512}, "sites": [["Rb", "6c", 0, 0, 0.2662], ["H", "3a", 0, 0, 0], ["I", "3b", 0, 0, 0.5]], "relaxed_in": "r²SCAN+rVV10", "starting_structure": "a calculated one from the Alexandria database"}, "ground_state": {"method": "r²SCAN+rVV10", "program": "dft", "energy_above_hull_meV_per_atom": 45, "magnetic_order": "none"}, "run_times": {"this_property": ["r²SCAN+rVV10 single point with band energies, 5 runs (4 atoms, 64 k-points): from 4 s (bands at 1 k-point) to 13 s (bands at 265 k-points) on 4 vCPUs (Intel Xeon), summing to 42 s.", "r²SCAN+rVV10 single point with band energies, 2 runs (4 atoms, 64 k-points, bands at 320 k-points): 7 to 9 s each on 16 vCPUs (Intel Xeon).", "BoltzTraP2, band interpolation and Boltzmann transport (4 atoms, 2 bands, 428 irreducible k-points): 20 s on 4 vCPUs (AMD EPYC).", "Together these used 8.4 vCPU-minutes."]}}